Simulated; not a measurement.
{"formula": "Hf6PdTe2", "space_group": "P-62m", "property": "orbital make-up of the electronic states", "method": {"name": "r²SCAN, with Löwdin's projections of the states", "program": "our DFT code", "known_error": "In our tests on 61 crystals, our DFT code and VASP agreed within 0.05 eV on a centre and 1 point on a share nine times in ten, but another choice of orbitals often changes a share by 10 to 60% of itself, and typically moves a centre by 0.1 eV, or by 0.3 for an early metal's d and 0.7 for a metal's p."}, "notes": ["Our DFT code projects the states on free atoms' orbitals, made orthogonal by Löwdin's method, and our own script averages over energy, so counts and shares are approximate.", "A shell's centre is the mean energy of the middle 80% of its filled states, over all its element's atoms, and its marks are the means around their 10% and 90% points. Its count includes its share of the bonds, so a formally empty shell has one too.", "Energies are from the Fermi level, and states are counted down to −12 eV, or −17 for Hf 5d, Te 5s and Te 5p. A shell may have gaps between its marks, so its centre is a mean and needn't be a level. Weight in a distant band can pull a mark far out, and the centre too.", "Densities of states are of both spins, and are converged to about 5%, except beside narrow peaks and in dips. Those at the Fermi level are averaged over about 0.1 eV, so beside a steep edge they take in its tail.", "The rest of the states lies in shells that aren't named, such as most elements' outer s, or in no orbital, as between the atoms. Most metals' empty p shells aren't projected on, so their neighbours' counts and shares take in part of that weight.", "These states are calculated without spin–orbit coupling, which would split Hf 5d and Te 5p."], "structure": {"cell": {"a": 7.682, "c": 3.706}, "sites": [["Hf", "3f", 0.4074, 0, 0], ["Hf", "3g", 0.7515, 0, 0.5], ["Pd", "1a", 0, 0, 0], ["Te", "2d", "1/3", "2/3", 0.5]], "relaxed_in": "r²SCAN", "starting_structure": "a calculated one from the Alexandria database"}, "values": {"filled_shells": {"Hf 5d": {"electrons_per_atom": 3.2, "centre_eV": -2.25, "lower_mark_eV": -6.2, "upper_mark_eV": -0.4}, "Pd 4d": {"electrons_per_atom": 9.0, "centre_eV": -4.62, "lower_mark_eV": -5.2, "upper_mark_eV": -3.5}, "Te 5s": {"electrons_per_atom": 1.5, "centre_eV": -13.63, "lower_mark_eV": -14.1, "upper_mark_eV": -11.0}, "Te 5p": {"electrons_per_atom": 4.1, "centre_eV": -5.57, "lower_mark_eV": -7.1, "upper_mark_eV": -3.2}}, "states_at_the_fermi_level_per_eV_per_atom": 0.47, "mean_states_per_eV_per_atom_in_ranges_from_the_fermi_level": {"−1.5 to 0 eV": 0.74, "−0.3 to 0 eV": 0.53, "0 to 0.3 eV": 0.51, "0 to 1.5 eV": 0.77}, "shares_at_the_fermi_level_percent": {"Hf 5d": 85, "Pd 4d": 4, "Te 5p": 2, "Te 5s": 1, "the rest": 9}, "states_at_the_fermi_level_per_eV_per_atom_of_its_element": {"Hf 5d": 0.6, "Pd 4d": 0.16, "Te 5s": 0.011, "Te 5p": 0.04}}, "ground_state": {"method": "r²SCAN", "program": "our DFT code", "energy_above_hull_meV_per_atom": 60, "magnetic_order": "none"}, "notes_on_the_results": {"notes": ["Within 1.5 eV of the Fermi level the density of states, per eV and atom and averaged over about 0.1 eV, is highest (1.07) at −1.25 eV. It stays above half of that from −2.28 to −0.12 eV, which reaches beyond those 1.5 eV. Within 1.5 eV of the Fermi level it is lowest (0.47) at the Fermi level."]}, "run_times": {"this_property": ["Our DFT code, r²SCAN single point with density of states (9 atoms, 360 k-points, 1,800-point k-mesh for the density of states): 23 s on 16 vCPUs (AMD EPYC)."]}}